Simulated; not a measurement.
{"formula": "ErPdSn", "space_group": "P-62m", "property": "surface energy and work function", "of": {"face": "(1 0 -1 0)", "termination": "half a plane of ErPdSn, with Sn at 1.67 Å beneath it as cut"}, "method": {"name": "r²SCAN on a slab", "program": "our DFT code", "known_error": "In our r²SCAN tests, work functions were 0.2 eV too low on average and up to 0.7 (37 faces of 16 crystals), and five elements' mean surface energies within 21% of measurement; compounds' are untested."}, "notes": ["The surface stress is rough: in our test on one face of a metal, it went from 0.8 to 1.9 N/m with the mesh and the thickness.", "The cut leaves half of one plane on each side, and a face that ends in a whole plane can have very different values.", "The cut breaks 13.5 Er–Pd (3.01 to 3.03 Å), 13.5 Er–Sn (3.31 Å), 10.2 Pd–Sn (2.77 to 2.80 Å) and 6.8 Sn–Sn (3.34 Å) bonds per nm², for the two new faces together.", "The slab is bare and stoichiometric. A learned potential (PET-OMat) chose its cut and starting positions, from which r²SCAN relaxed it. A reconstruction may have been missed, and no other thickness was tried.", "The values leave out spin–orbit coupling.", "The remaining notes are on the crystal's structure and ground state.", "Er is calculated as trivalent, with its 4f electrons held in the core, so their moment and levels are left out. Its PAW file is pslibrary's, regenerated with an added f projector that was set by agreement with VASP.", "The ground state's values with spin–orbit coupling are our DFT code's without it, plus the changes that VASP finds in r²SCAN, since our DFT code can't add it with our PAW files that hold 4f electrons in the core."], "caution": "Some of these results are doubtful; see the notes after them.", "values": {"surface_energy_J_per_m2": 1.29, "work_function_eV": 4.06, "tensile_surface_stress_averaged_over_directions_N_per_m": 1.4, "outer_atoms_move_out_from_slab_middle_A": {"Pd": -0.24, "Er": -0.3, "Sn": 0.2}}, "structure": {"cell": {"a": 7.45, "c": 3.966}, "sites": [["Er", "3f", 0.4067, 0, 0], ["Pd", "1a", 0, 0, 0], ["Pd", "2d", "1/3", "2/3", 0.5], ["Sn", "3g", 0.7411, 0, 0.5]], "relaxed_in": "r²SCAN", "starting_structure": "a calculated one from the Materials Project", "slab": {"atoms": 36, "thickness_A": 12.9, "surface_cell": {"a": 3.97, "b": 14.9, "gamma": 90.0}}}, "ground_state": {"method": "r²SCAN", "program": "our DFT code", "energy_above_hull_meV_per_atom": 0, "magnetic_order_without_4f_moments": "none"}, "notes_on_the_results": {"notes": ["The final run, on a finer mesh than the relaxation's, leaves forces of up to 0.08 eV/Å, so the moves are rough.", "Another cut of this face gives 1.28 J/m², as the mean of its two sides."]}, "run_times": {"this_property": ["The learned potential PET-OMat, first guess at the structure, which DFT may not use (9 atoms): 10 s on 4 vCPUs (AMD EPYC).", "The learned potential PET-OMat, screening and relaxations of candidate slabs, 3 runs (at most 112 atoms): from 35 s (1 face) to 2.5 min (11 faces) on 16 vCPUs, summing to 3.9 min.", "Our DFT code, r²SCAN relaxation in a fixed cell, 4 runs (cell with vacuum): from 21 s (27 atoms, 25 k-points, 5 steps) to 79 s (36 atoms, 25 k-points, 5 steps) on 16 vCPUs (AMD EPYC), summing to 3.5 min.", "Our DFT code, r²SCAN single point, 5 runs: from 30 s (27 atoms, 64 k-points, cell with vacuum) to 99 s (36 atoms, 49 k-points, cell with vacuum) on 16 vCPUs (AMD EPYC), summing to 5.2 min.", "Our DFT code, r²SCAN single point, 3 runs (9 atoms): from 37 s (1,088 k-points) to 2.3 min (1,232 k-points) on 4 vCPUs (AMD EPYC), summing to 5.1 min.", "Together these used 3.7 vCPU-hours.", "These runs were for 4 cuts of its faces together."]}}